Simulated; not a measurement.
{"formula": "Ba6Ge2O", "space_group": "P2_1/c", "property": "magnetic ground state among collinear orders", "method": {"name": "r²SCAN", "program": "dft", "known_error": "On insulators without a U in our tests, it told rightly whether a magnet has a net moment or is an antiferromagnet in 124 of 135, missed measured ordered moments by 0.4 μB on average, and gave an order to 9 of 22 that really have none. Its competing phases and elements may have used one too. Put on one zero, their energies agreed within 0.13 meV per atom in nine of ten, but about one magnetic run in fifty ended in another state."}, "caution": "Some of these results are doubtful; see the notes after them.", "structure": {"cell": {"a": 7.612, "b": 8.134, "c": 13.375, "beta": 124.53}, "sites": [["Ba", "4e", 0.1277, 0.2018, 0.4436], ["Ba", "4e", 0.2391, 0.6804, 0.4469], ["Ba", "4e", 0.3415, 0.0317, 0.2383], ["Ge", "4e", 0.2251, 0.0712, 0.7495], ["O", "2a", 0, 0, 0]], "relaxed_in": "r²SCAN", "starting_structure": "a calculated one from the Alexandria database"}, "values": {"magnetic_order": "none", "kind_of_order_is_decided_in_this_method": null, "net_moment_μB_per_formula_unit": 0.0}, "ground_state": {"method": "r²SCAN", "program": "dft", "energy_above_hull_meV_per_atom": null}, "notes_on_the_results": {"notes": ["No lower state came from starting with parallel spins.", "In r²SCAN, a gap as narrow as this crystal's is often half the real one, or less."]}}